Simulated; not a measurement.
{"formula": "Ti2CO", "space_group": "R3m", "property": "surface energy and work function", "of": {"face": "(1 0 -1 1)", "terminations": ["Ti, with O at 0.61 Å beneath it as cut", "Ti, with C at 1.03 Å beneath it as cut"]}, "method": {"name": "r²SCAN on a slab", "program": "dft", "known_error": "In our r²SCAN tests, work functions were 0.2 eV too low on average and up to 0.7 (37 faces of 16 crystals), and five elements' mean surface energies within 21% of measurement; compounds' are untested."}, "notes": ["The surface stress is rough: in our test on one face of a metal, it went from 0.8 to 1.9 N/m with the mesh and the thickness.", "The slab's two sides differ, so its energy and stress are their means, and any pair of numbers is in the order of the terminations.", "The slab is bare and stoichiometric. A learned potential (PET-OMat) chose its cut and starting positions, from which r²SCAN relaxed it, with its middle held. A reconstruction may have been missed, and no other thickness was tried."], "caution": "The crystal's structure or ground state is in some doubt; see the notes after the results.", "structure": {"cell": {"a": 2.975, "c": 15.716}, "sites": [["Ti", "3a", 0, 0, 0], ["Ti", "3a", 0, 0, 0.1836], ["C", "3a", 0, 0, 0.5892], ["O", "3a", 0, 0, 0.7614]], "relaxed_in": "r²SCAN", "starting_structure": "a calculated one from the Alexandria database", "slab": {"atoms": 24, "thickness_A": 15.3, "surface_cell": {"a": 2.98, "b": 5.51, "gamma": 105.7}}}, "values": {"mean_surface_energy_J_per_m2": 2.43, "work_function_eV": [3.18, 3.55], "mean_tensile_surface_stress_averaged_over_directions_N_per_m": 1.5, "outer_atoms_move_out_from_slab_middle_A": [{"Ti": -0.34}, {"Ti": -0.21}]}, "ground_state": {"method": "r²SCAN", "program": "dft", "energy_above_hull_meV_per_atom": 54, "magnetic_order": "none"}, "notes_on_the_results": {"notes": ["The cut breaks 31.7 Ti–Ti (2.89 to 2.98 Å), 19.0 Ti–O (2.21 to 2.27 Å) and 12.7 Ti–C (2.06 to 2.11 Å) bonds per nm², for the two new faces together.", "The remaining notes are on the crystal's structure and ground state.", "The crystal lies 54 meV per atom above another structure of this formula, one from our own calculations in space group R-3m.", "The ground state's bands, in r²SCAN, touch or overlap only slightly, and that functional can close a real gap."]}, "run_times": {"this_property": ["The learned potential PET-OMat, first guess at the structure, which DFT may not use (4 atoms): 7 s on 4 vCPUs (AMD EPYC).", "The learned potential PET-OMat, screening and relaxations of candidate slabs, 3 runs (at most 112 atoms): from 26 s (1 face) to 1.7 min (12 faces) on 16 vCPUs, summing to 2.8 min.", "r²SCAN relaxation in a fixed cell, 4 runs (cell with vacuum): from 11 s (12 atoms, 169 k-points, 4 steps) to 3.0 min (28 atoms, 78 k-points, 5 steps) on 16 vCPUs, summing to 5.7 min.", "r²SCAN single point, 4 runs: from 40 s (8 atoms, 2,717 k-points) to 1.7 min (24 atoms, 190 k-points, cell with vacuum) on 16 vCPUs (Intel Xeon), summing to 4.8 min.", "r²SCAN single point, 4 runs: from 41 s (12 atoms, 361 k-points, cell with vacuum) to 2.0 min (4 atoms, 4,940 k-points) on 4 vCPUs (Intel Xeon), summing to 5.2 min.", "Together these used 3.9 vCPU-hours.", "These runs were for 4 cuts of its faces together."]}}